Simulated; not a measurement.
{"formula": "CrTiS4", "space_group": "C2/m", "property": "band gap", "method": {"name": "HSE06, without phonons or spin–orbit coupling", "program": "dft", "known_error": "In our tests HSE06 left no gap in two magnets that are measured to have one of about 1 eV or more."}, "notes": ["The calculation keeps the crystal's symmetry, so it could miss a gap that needs orbitals or charges to order, or atoms to pair.", "The remaining notes are on the crystal's structure and ground state.", "Without a U, r²SCAN+rVV10 can turn an insulating sulfide or selenide with moments into a metal, as r²SCAN did GaV₄S₈ in our tests, though most such metals had no gap in HSE06 either.", "r²SCAN+rVV10 can give a metal moments that are too large, or that the real one lacks, and can choose the wrong order."], "structure": {"cell": {"a": 12.644, "b": 3.39, "c": 5.726, "beta": 117.01}, "sites": [["Cr", "2a", 0, 0, 0], ["Ti", "2d", 0, 0.5, 0.5], ["S", "4i", 0.1257, 0, 0.4578], ["S", "4i", 0.3772, 0, 0.0357]], "relaxed_in": "r²SCAN+rVV10", "starting_structure": "a calculated one from the Open Quantum Materials Database"}, "values": {"band_gap_eV": 0.0}, "ground_state": {"method": "r²SCAN+rVV10", "program": "dft", "energy_above_hull_meV_per_atom": 80, "band_gap_eV": 0.0, "magnetic_order": "ferromagnetic"}, "notes_on_the_results": {"notes": ["Neither spin has a gap at the Fermi level in HSE06."]}, "run_times": {"this_property": ["HSE06 single point with band energies, 2 runs (6 atoms, 135 k-points, bands at 8 k-points, spin-polarised): 45 to 57 s each on 16 vCPUs (Intel Xeon).", "PBEsol+U single point, 6 runs (6 atoms, 36 k-points, spin-polarised): 7 to 12 s each on 4 vCPUs (Intel Xeon), summing to 51 s.", "PBEsol+U search for the lowest filling of the orbitals (6 atoms, 36 k-points, spin-polarised, light settings): 5 s on 4 vCPUs (Intel Xeon).", "Together these used 31 vCPU-minutes."]}}